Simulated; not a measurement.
{"formula": "Cu2In", "space_group": "Fd-3m", "property": "optical response and colour of a metal", "method": {"name": "r²SCAN", "program": "dft", "known_error": "In our tests on 21 metals, its reflectance near 633 nm missed the measured one by 4 percentage points in the median, but by 19 to 28 in copper, TiN and AuAl₂, and in an earlier test by 38 in VN."}, "notes": ["The spectrum is that of independent particles, without local fields or spin–orbit coupling. The free electrons' damping isn't calculated, but taken as 0.1 eV. The transitions between bands are smeared by 0.1 eV, and their lifetimes, which would smooth peaks and dips, are left out.", "A reflectance is a flat surface's at normal incidence, and the colour is that of its mirror reflection in daylight. They and ε are means over polarisations. The film is free-standing and has that mean ε, and the sunlight is AM1.5G. The sphere is far smaller than the wavelength, and a value for a range is a mean over photon energy.", "r²SCAN puts the filled d bands of Cu too high, so any transitions from them begin too low, in a true metal by some tenths of an eV.", "The lowest plasmon is taken as the first energy at which ε₁ rises through zero with an ε₂ under 2, or under 5 if that zero is sharp. The strongest peak of energy loss can lie far higher. Over 8 eV ε₁ often grazes zero, so the plasmon can be many eV wide, and another zero could have counted. Its energy hasn't been tested against measurement."], "structure": {"origin_choice": 2, "cell": {"a": 7.051}, "sites": [["Cu", "16c", 0, 0, 0], ["In", "8b", 0.375, 0.375, 0.375]], "relaxed_in": "r²SCAN", "starting_structure": "a calculated one from the Alexandria database"}, "values": {"unscreened_plasma_energy_of_free_electrons_eV": 6.5, "lowest_plasmon_eV": 13.26, "interband_onset_eV": null, "reflectance_percent": {"450 nm": 71, "550 nm": 69, "633 nm": 73, "650 nm": 75}, "permittivity_at_633_nm": {"ε1": -18, "ε2": 20}, "interband_ε2": {"0.5 eV": 50, "0.75 eV": 22, "1 eV": 32, "1.25 eV": 63, "1.5 eV": 58, "2 eV": 20, "3 eV": 9.4, "5 eV": 6.8}, "plasmonic_quality_−ε1/ε2_at_633_nm": 0.87, "colour_CIELAB": {"L*": 87, "a*": 1, "b*": -1, "C*": 1}, "sunlight_absorbed_by_an_opaque_piece_percent": 27, "daylight_through_a_10_nm_film_percent": 18, "absorption_of_a_small_sphere_in_water_um2_per_um3": {"400 to 700 nm": 12, "700 to 1350 nm": 2.5}, "mean_interband_ε2_from_800_to_2500_nm": 44}, "ground_state": {"method": "r²SCAN", "program": "dft", "energy_above_hull_meV_per_atom": 3, "magnetic_order": "none"}, "notes_on_the_results": {"notes": ["The mean ε₁ first rises through zero at 0.97 eV, but with an ε₂ of 34 that is too damped to count as a plasmon. The lowest zero that is sharp, or has little loss, is the plasmon at 13.26 eV.", "Up to 8 eV, the mean ε₂ of the transitions between bands has local peaks of 70 at 1.4 eV and 8.7 at 4.1 eV. It is already over 1 at 0.3 eV, the lowest energy that is looked at, so no onset is given. A clear window, in which it stays under 1 just above the plasmon, is looked for only where the plasmon lies under 5 eV.", "The absorption of a small sphere of it in water has no strong, clear peak between 0.5 and 5 eV, but rises to 78 μm² per μm³ by 5 eV. The sphere's plasmon needs ε₁ near −3.5 and a small ε₂."]}, "run_times": {"this_property": ["r²SCAN single point with independent-particle optics (6 atoms, 9×9×9 k-mesh, 80 bands, k·p interpolation between the k-points): 32 s on 4 vCPUs (AMD EPYC)."]}}